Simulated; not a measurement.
{"formula": "Sc3RhC4", "space_group": "Immm", "property": "shifts of the vibrations at Γ with pressure", "method": {"name": "harmonic modes at Γ, from force constants by perturbation theory in r²SCAN, in cells with 2% less and more volume, with the shape and atoms relaxed", "program": "The DFT code, with our own scripts for the modes and their slopes", "known_error": "In our only test on a metal, Sb, the slope was nearly twice the measured one, while in 14 insulators without moments, half of 62 measured slopes, all under 10 cm⁻¹ per GPa, were met within 0.4."}, "notes": ["A Grüneisen parameter is −d ln ν/d ln V, and a slope is that times the frequency over the bulk modulus, both at zero pressure and 0 K.", "In our tests on 20 non-magnetic metals in r²SCAN, 1.5 times the k-points along each axis changed the highest line's Grüneisen parameter by 3% or less in 18, and by 10 and 14% in the other two.", "In our tests, two codes' Grüneisen parameters differed by up to 0.15 for lines above 170 cm⁻¹, and mostly by up to 0.4 for those from 90 to 150, and none under 90 was compared.", "The k-points can move a metal's low modes far: in our tests a denser mesh raised one by half in one metal, and made a large imaginary one real in another.", "Wavevectors q are in the reciprocal axes of the conventional cell.", "The remaining notes are on the crystal's structure and ground state.", "A measured crystal that otherwise matches it is reported with a distortion to a lower symmetry, which the calculated one lacks."], "caution": "Some of these results are doubtful; see the notes after them.", "values": {"highest_mode_slope_cm-1_per_GPa": 3.7, "highest_mode_gruneisen_parameter": 0.62, "least_gruneisen_parameter_of_modes_from_50_cm-1": 0.61, "modes": [{"frequency_cm-1": 183, "symmetry": "B1u", "allowed_in": "infrared", "gruneisen_parameter": 1.91, "slope_cm-1_per_GPa": 1.9, "kinetic_energy_and_motion": "Sc 71%, Rh 28%"}, {"frequency_cm-1": 195, "symmetry": "B3u", "allowed_in": "infrared", "gruneisen_parameter": 1.94, "slope_cm-1_per_GPa": 2.0, "kinetic_energy_and_motion": "Sc 69%, Rh 30%"}, {"frequency_cm-1": 202, "symmetry": "B2u", "allowed_in": "infrared", "gruneisen_parameter": 1.82, "slope_cm-1_per_GPa": 2.0, "kinetic_energy_and_motion": "Sc 63%, Rh 36%"}, {"frequency_cm-1": 228, "symmetry": "B2g", "allowed_in": "Raman", "gruneisen_parameter": 1.37, "slope_cm-1_per_GPa": 1.7, "kinetic_energy_and_motion": "Sc 96%"}, {"frequency_cm-1": 241, "symmetry": "B3u", "allowed_in": "infrared", "gruneisen_parameter": 1.8, "slope_cm-1_per_GPa": 2.3, "kinetic_energy_and_motion": "Sc 59%, Rh 33%"}, {"frequency_cm-1": 284, "symmetry": "B1u", "allowed_in": "infrared", "gruneisen_parameter": 1.83, "slope_cm-1_per_GPa": 2.8, "kinetic_energy_and_motion": "Sc 69%, Rh 31%"}, {"frequency_cm-1": 285, "symmetry": "B2u", "allowed_in": "infrared", "gruneisen_parameter": 1.49, "slope_cm-1_per_GPa": 2.3, "kinetic_energy_and_motion": "Sc 75%, Rh 19%"}, {"frequency_cm-1": 298, "symmetry": "B3g", "allowed_in": "Raman", "gruneisen_parameter": 1.17, "slope_cm-1_per_GPa": 1.9, "kinetic_energy_and_motion": "Sc 87%"}, {"frequency_cm-1": 304, "symmetry": "Ag", "allowed_in": "Raman", "gruneisen_parameter": 1.46, "slope_cm-1_per_GPa": 2.4, "kinetic_energy_and_motion": "Sc 98%"}, {"frequency_cm-1": 341, "symmetry": "Au", "allowed_in": "neither Raman nor infrared", "gruneisen_parameter": 1.9, "slope_cm-1_per_GPa": 3.5, "kinetic_energy_and_motion": "C 100%; turns C₂ groups"}, {"frequency_cm-1": 349, "symmetry": "B2g", "allowed_in": "Raman", "gruneisen_parameter": 2.1, "slope_cm-1_per_GPa": 3.9, "kinetic_energy_and_motion": "C 96%; shifts C₂ groups"}, {"frequency_cm-1": 380, "symmetry": "B3u", "allowed_in": "infrared", "gruneisen_parameter": 2.22, "slope_cm-1_per_GPa": 4.5, "kinetic_energy_and_motion": "C 75%, Sc 24%; shifts C₂ groups"}, {"frequency_cm-1": 420, "symmetry": "B3g", "allowed_in": "Raman", "gruneisen_parameter": 1.8, "slope_cm-1_per_GPa": 4.0, "kinetic_energy_and_motion": "C 88%; shifts C₂ groups"}, {"frequency_cm-1": 462, "symmetry": "B2u", "allowed_in": "infrared", "gruneisen_parameter": 1.75, "slope_cm-1_per_GPa": 4.3, "kinetic_energy_and_motion": "C 78%; shifts C₂ groups"}, {"frequency_cm-1": 471, "symmetry": "B1g", "allowed_in": "Raman", "gruneisen_parameter": 0.79, "slope_cm-1_per_GPa": 2.0, "kinetic_energy_and_motion": "C 100%; turns C₂ groups"}, {"frequency_cm-1": 504, "symmetry": "B1u", "allowed_in": "infrared", "gruneisen_parameter": 1.83, "slope_cm-1_per_GPa": 5.0, "kinetic_energy_and_motion": "C 83%; shifts C₂ groups"}, {"frequency_cm-1": 534, "symmetry": "Ag", "allowed_in": "Raman", "gruneisen_parameter": 1.58, "slope_cm-1_per_GPa": 4.5, "kinetic_energy_and_motion": "C 99%; shifts C₂ groups"}, {"frequency_cm-1": 609, "symmetry": "B3g", "allowed_in": "Raman", "gruneisen_parameter": 1.09, "slope_cm-1_per_GPa": 3.6, "kinetic_energy_and_motion": "C 99%; turns C₂ groups"}, {"frequency_cm-1": 664, "symmetry": "B2u", "allowed_in": "infrared", "gruneisen_parameter": 0.93, "slope_cm-1_per_GPa": 3.3, "kinetic_energy_and_motion": "C 98%; turns C₂ groups"}, {"frequency_cm-1": 1063, "symmetry": "B1u", "allowed_in": "infrared", "gruneisen_parameter": 0.61, "slope_cm-1_per_GPa": 3.5, "kinetic_energy_and_motion": "C 99%; stretches C–C"}, {"frequency_cm-1": 1114, "symmetry": "Ag", "allowed_in": "Raman", "gruneisen_parameter": 0.62, "slope_cm-1_per_GPa": 3.7, "kinetic_energy_and_motion": "C 100%; stretches C–C"}], "bulk_modulus_GPa": 187, "percent_change_of_axes_for_1_percent_of_volume": {"a": 0.47, "b": 0.22, "c": 0.31}}, "structure": {"cell": {"a": 3.396, "b": 4.471, "c": 12.209}, "sites": [["Sc", "2a", 0, 0, 0], ["Sc", "4j", 0.5, 0, 0.3109], ["Rh", "2c", 0.5, 0.5, 0], ["C", "8l", 0, 0.3393, 0.3713]], "relaxed_in": "r²SCAN", "starting_structure": "a calculated one from the Materials Project"}, "ground_state": {"method": "r²SCAN", "program": "dft", "energy_above_hull_meV_per_atom": 0, "magnetic_order": "none"}, "notes_on_the_results": {"notes": ["If it's really a metal, free electrons largely hide the infrared lines.", "Its harmonic spectrum, by frozen waves, has a mode of 121i cm⁻¹ at q = (1/2, 1/2, 0), so the crystal may distort at 0 K, and all of this is for the undistorted structure."]}, "run_times": {"this_property": ["r²SCAN relaxation in a fixed cell, 6 runs (8 atoms, 960 k-points): from 9 s (1 step) to 13 s (5 steps) on 16 vCPUs (AMD EPYC), summing to 64 s.", "r²SCAN DFPT Γ-point phonons with their ground state, 3 runs (8 atoms, 960 k-points): 9.0 to 12 min each on 16 vCPUs (AMD EPYC), summing to 32 min.", "Together these used 8.7 vCPU-hours."]}}